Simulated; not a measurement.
{"formula": "CdZnGe2P4", "space_group": "I-4", "property": "Bader charges", "method": {"name": "r²SCAN, with Bader's analysis of the density", "program": "our DFT code", "known_error": "In our tests on over 100 crystals, our DFT code's and VASP's mean charges of an element differed by 0.01 e in the median, and by about 0.3 e at most, in perchlorates, where our DFT code's match a calculation with all the electrons."}, "notes": ["A Bader charge is not an oxidation state: in a salt it's usually smaller, and in an alloy it also counts how the atoms share the space.", "Our own script averages the atoms' charges, and gives any maximum of the density on a bond between two like atoms of a non-metal or metalloid to those atoms.", "The remaining notes are on the crystal's structure and ground state.", "The gap in r²SCAN is typically 20 to 30% too narrow, by our tests."], "values": {"mean_charges_e": {"Cd": 0.61, "Zn": 0.68, "Ge": 0.78, "P": -0.71}, "mean_basin_volumes_Å3": {"Cd": 20.7, "Zn": 14.8, "Ge": 16.8, "P": 25.1}}, "structure": {"cell": {"a": 5.594, "c": 10.818}, "sites": [["Cd", "2a", 0, 0, 0], ["Zn", "2c", 0, 0.5, 0.25], ["Ge", "2b", 0, 0, 0.5], ["Ge", "2d", 0, 0.5, 0.75], ["P", "8g", 0.2311, 0.2379, 0.6302]], "relaxed_in": "r²SCAN", "starting_structure": "a calculated one from the Open Quantum Materials Database"}, "ground_state": {"method": "r²SCAN", "program": "our DFT code", "energy_above_hull_meV_per_atom": 12, "magnetic_order": "none"}, "run_times": {"this_property": ["Our DFT code, r²SCAN single point with Bader charges (8 atoms, 245 k-points): 12 s on 4 vCPUs (AMD EPYC)."]}}